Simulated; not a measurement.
{"formula": "Mg6ZrS8", "space_group": "Fm-3m", "property": "band gap", "method": {"name": "HSE06, without phonons or spin–orbit coupling, but for the values that name the coupling", "program": "dft", "known_error": "In our tests on 150 semiconductors to which it gave 1 to 4 eV, HSE06 missed the measured gap by 0.3 eV on average, and was up to about 1 eV too narrow in ionic ones."}, "notes": ["HSE06's band edges were sought on its k-mesh, at points where the ground state's bands lie at or near their edges, and where its own levels pointed to a narrower gap. So a place that symmetry doesn't fix is usually taken from those bands, and is only rough.", "Coordinates of k are in the reciprocal axes of the conventional cell."], "values": {"band_gap_eV": 3.0, "gap_type": "indirect", "valence_top_at": "Γ", "conduction_bottom_at": "near k = (0.67, 0, 0)", "least_direct_gap_eV": 3.04, "least_direct_gap_at": "Γ", "band_gap_with_spin_orbit_eV": 2.96}, "structure": {"cell": {"a": 10.441}, "sites": [["Mg", "24d", 0, 0.25, 0.25], ["Zr", "4a", 0, 0, 0], ["S", "8c", 0.25, 0.25, 0.25], ["S", "24e", 0.2457, 0, 0]], "relaxed_in": "r²SCAN", "starting_structure": "a calculated one, made by putting other elements into a structure from the Materials Project or the Crystallography Open Database and relaxing it with the learned potential PET-OMat"}, "ground_state": {"method": "r²SCAN", "program": "dft", "energy_above_hull_meV_per_atom": 17, "band_gap_eV": 2.4, "magnetic_order": "none"}, "notes_on_the_results": {"notes": ["The gap with spin–orbit coupling is HSE06's, less the 0.04 eV that the coupling takes from the gap in r²SCAN on this structure."]}, "run_times": {"this_property": ["HSE06 single point with band energies (15 atoms, 3×3×3 k-mesh, bands at 3 k-points): 21 s on 16 vCPUs (AMD EPYC).", "r²SCAN+SOC single point with band energies (15 atoms, 3×3×3 k-mesh, with a search for the band edges over many further k-points): 6 s on 16 vCPUs (AMD EPYC).", "Together these used 7.2 vCPU-minutes.", "Of these, the runs added for a study of the band edges with spin–orbit coupling (methods run: r²SCAN+SOC) used 96 vCPU-seconds.", "A calculation may also rest on runs that weren't added for it."]}}